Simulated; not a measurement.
{"series": "Ions by the loss of NMe2 from GeH₄₋ₙ(NMe2)ₙ, in the gas", "what_changes": "the number of H ligands that NMe2 replaces, n", "about": "These values are gathered from the members' own records, and the series may have further members that aren't given here. A pair of members is compared in the methods that have both. The methods disagree on it if two put it in opposite orders, each by more than any stated margin, and it's otherwise too close to tell if one is within that margin. Signs are counted likewise. A percentage is null where the mean size is within the margin. Agreement between methods doesn't show that they're right.", "quantities": [{"quantity": "the threshold at 0 K of dissociative attachment, with the electron on what is lost, in eV", "methods_and_checks": ["A threshold is the least energy that an electron has to bring for the parts at rest, with no barrier or resonance calculated, and a negative one means that the step gives out energy. Single points in PySCF, in a triple-zeta basis with diffuse functions (quadruple zeta for CCSD(T)), on ωB97X-D3(BJ) structures, with a shared spin–orbit shift and, unless the value is vertical, zero-point energy. A member may never have been made. Each ion has the lowest form that any start reached. Other isomers weren't searched for, and may lie lower. Thresholds of attachment aren't checked against measurements."], "members": [{"member": "e⁻ + GeH3(NMe2) → GeH3 + NMe2⁻", "ωB97M-V": 2.51, "PBE0-D3(BJ)": 2.47, "r²SCAN-D4": 2.32, "B2GP-PLYP-D3(BJ)": 2.6, "CCSD(T)": 2.58}, {"member": "e⁻ + GeH2(NMe2)2 → GeH2(NMe2) + NMe2⁻", "ωB97M-V": 2.5, "PBE0-D3(BJ)": 2.42, "r²SCAN-D4": 2.24, "B2GP-PLYP-D3(BJ)": 2.57, "CCSD(T)": 2.59}, {"member": "e⁻ + Ge(NMe2)4 → Ge(NMe2)3 + NMe2⁻", "ωB97M-V": 2.67, "PBE0-D3(BJ)": 2.5, "r²SCAN-D4": 2.26, "B2GP-PLYP-D3(BJ)": 2.69}], "agreement": {"margin": 0.05, "all methods": {"on_each_member's_sign": {"agree": 3, "disagree": 0}, "on_each_pair's_order": {"agree": 0, "disagree": 1, "too_close_to_tell": 2}}, "PBE0-D3(BJ) against ωB97M-V": {"on_each_member's_sign": {"agree": 3, "disagree": 0}, "on_each_pair's_order": {"agree": 1, "disagree": 0, "too_close_to_tell": 2}, "mean_difference": -0.0967, "mean_absolute_difference_as_percent_of_the_mean_size": 3.8, "mean_absolute_difference_in_changes_between_members_as_percent_of_their_mean_size": 76.5}, "r²SCAN-D4 against ωB97M-V": {"on_each_member's_sign": {"agree": 3, "disagree": 0}, "on_each_pair's_order": {"agree": 0, "disagree": 1, "too_close_to_tell": 2}, "mean_difference": -0.287, "mean_absolute_difference_as_percent_of_the_mean_size": 11.2, "mean_absolute_difference_in_changes_between_members_as_percent_of_their_mean_size": 129.4}, "B2GP-PLYP-D3(BJ) against ωB97M-V": {"on_each_member's_sign": {"agree": 3, "disagree": 0}, "on_each_pair's_order": {"agree": 2, "disagree": 0, "too_close_to_tell": 1}, "mean_difference": 0.06, "mean_absolute_difference_as_percent_of_the_mean_size": 2.3, "mean_absolute_difference_in_changes_between_members_as_percent_of_their_mean_size": 41.2}, "CCSD(T) against ωB97M-V": {"on_each_member's_sign": {"agree": 2, "disagree": 0}, "on_each_pair's_order": {"agree": 0, "disagree": 0, "too_close_to_tell": 1}, "mean_difference": 0.08, "mean_absolute_difference_as_percent_of_the_mean_size": 3.2, "mean_absolute_difference_in_changes_between_members_as_percent_of_their_mean_size": null}}}, {"quantity": "the threshold at 0 K of dissociative ionisation, in eV", "methods_and_checks": ["A threshold is the least energy that an electron has to bring for the parts at rest, with no barrier or resonance calculated, and a negative one means that the step gives out energy. Single points in PySCF, in a triple-zeta basis with diffuse functions (quadruple zeta for CCSD(T)), on ωB97X-D3(BJ) structures, with a shared spin–orbit shift and, unless the value is vertical, zero-point energy. A member may never have been made. Each ion has the lowest form that any start reached. Other isomers weren't searched for, and may lie lower. The check that follows covers only the members that are marked as within it. On 16 measured thresholds of dissociative ionisation (of halomethanes, three hydrides and three carbonyls), ωB97M-V is off by a mean of 0.25 eV (2.1%), which passes the limit of 3% that was set beforehand, as do its trends."], "members": [{"member": "e⁻ + GeH3(NMe2) → GeH3⁺ + NMe2 + 2 e⁻", "ωB97M-V": 10.87, "PBE0-D3(BJ)": 10.88, "r²SCAN-D4": 10.88, "B2GP-PLYP-D3(BJ)": 10.96, "CCSD(T)": 11.06}, {"member": "e⁻ + GeH2(NMe2)2 → GeH2(NMe2)⁺ + NMe2 + 2 e⁻", "ωB97M-V": 9.42, "PBE0-D3(BJ)": 9.32, "r²SCAN-D4": 9.21, "B2GP-PLYP-D3(BJ)": 9.39, "CCSD(T)": 9.48}, {"member": "e⁻ + Ge(NMe2)4 → Ge(NMe2)3⁺ + NMe2 + 2 e⁻", "ωB97M-V": 8.73, "PBE0-D3(BJ)": 8.55, "r²SCAN-D4": 8.43, "B2GP-PLYP-D3(BJ)": 8.67}], "agreement": {"margin": 0.05, "all methods": {"on_each_member's_sign": {"agree": 3, "disagree": 0}, "on_each_pair's_order": {"agree": 3, "disagree": 0}}, "PBE0-D3(BJ) against ωB97M-V": {"on_each_member's_sign": {"agree": 3, "disagree": 0}, "on_each_pair's_order": {"agree": 3, "disagree": 0}, "mean_difference": -0.09, "mean_absolute_difference_as_percent_of_the_mean_size": 1.0, "mean_absolute_difference_in_changes_between_members_as_percent_of_their_mean_size": 8.9}, "r²SCAN-D4 against ωB97M-V": {"on_each_member's_sign": {"agree": 3, "disagree": 0}, "on_each_pair's_order": {"agree": 3, "disagree": 0}, "mean_difference": -0.167, "mean_absolute_difference_as_percent_of_the_mean_size": 1.8, "mean_absolute_difference_in_changes_between_members_as_percent_of_their_mean_size": 14.5}, "B2GP-PLYP-D3(BJ) against ωB97M-V": {"on_each_member's_sign": {"agree": 3, "disagree": 0}, "on_each_pair's_order": {"agree": 3, "disagree": 0}, "mean_difference": 0.0, "mean_absolute_difference_as_percent_of_the_mean_size": 0.6, "mean_absolute_difference_in_changes_between_members_as_percent_of_their_mean_size": 7.0}, "CCSD(T) against ωB97M-V": {"on_each_member's_sign": {"agree": 2, "disagree": 0}, "on_each_pair's_order": {"agree": 1, "disagree": 0}, "mean_difference": 0.125, "mean_absolute_difference_as_percent_of_the_mean_size": 1.2, "mean_absolute_difference_in_changes_between_members_as_percent_of_their_mean_size": 9.0}}}, {"quantity": "the threshold at 0 K of dissociative attachment, with the electron on what remains, in eV", "methods_and_checks": ["A threshold is the least energy that an electron has to bring for the parts at rest, with no barrier or resonance calculated, and a negative one means that the step gives out energy. Single points in PySCF, in a triple-zeta basis with diffuse functions (quadruple zeta for CCSD(T)), on ωB97X-D3(BJ) structures, with a shared spin–orbit shift and, unless the value is vertical, zero-point energy. A member may never have been made. Each ion has the lowest form that any start reached. Other isomers weren't searched for, and may lie lower. Thresholds of attachment aren't checked against measurements."], "members": [{"member": "e⁻ + GeH3(NMe2) → GeH3⁻ + NMe2", "ωB97M-V": 1.35, "PBE0-D3(BJ)": 1.3, "r²SCAN-D4": 1.15, "B2GP-PLYP-D3(BJ)": 1.54, "CCSD(T)": 1.48}, {"member": "e⁻ + GeH2(NMe2)2 → GeH2(NMe2)⁻ + NMe2", "ωB97M-V": 1.41, "PBE0-D3(BJ)": 1.39, "r²SCAN-D4": 1.21, "B2GP-PLYP-D3(BJ)": 1.59, "CCSD(T)": 1.56}, {"member": "e⁻ + Ge(NMe2)4 → Ge(NMe2)3⁻ + NMe2", "ωB97M-V": 1.26, "PBE0-D3(BJ)": 1.21, "r²SCAN-D4": 0.98, "B2GP-PLYP-D3(BJ)": 1.4}], "agreement": {"margin": 0.05, "all methods": {"on_each_member's_sign": {"agree": 3, "disagree": 0}, "on_each_pair's_order": {"agree": 2, "disagree": 0, "too_close_to_tell": 1}}, "PBE0-D3(BJ) against ωB97M-V": {"on_each_member's_sign": {"agree": 3, "disagree": 0}, "on_each_pair's_order": {"agree": 3, "disagree": 0}, "mean_difference": -0.04, "mean_absolute_difference_as_percent_of_the_mean_size": 3.0, "mean_absolute_difference_in_changes_between_members_as_percent_of_their_mean_size": 20.0}, "r²SCAN-D4 against ωB97M-V": {"on_each_member's_sign": {"agree": 3, "disagree": 0}, "on_each_pair's_order": {"agree": 3, "disagree": 0}, "mean_difference": -0.227, "mean_absolute_difference_as_percent_of_the_mean_size": 16.9, "mean_absolute_difference_in_changes_between_members_as_percent_of_their_mean_size": 53.3}, "B2GP-PLYP-D3(BJ) against ωB97M-V": {"on_each_member's_sign": {"agree": 3, "disagree": 0}, "on_each_pair's_order": {"agree": 2, "disagree": 0, "too_close_to_tell": 1}, "mean_difference": 0.17, "mean_absolute_difference_as_percent_of_the_mean_size": 12.7, "mean_absolute_difference_in_changes_between_members_as_percent_of_their_mean_size": 33.3}, "CCSD(T) against ωB97M-V": {"on_each_member's_sign": {"agree": 2, "disagree": 0}, "on_each_pair's_order": {"agree": 1, "disagree": 0}, "mean_difference": 0.14, "mean_absolute_difference_as_percent_of_the_mean_size": 10.1, "mean_absolute_difference_in_changes_between_members_as_percent_of_their_mean_size": 33.3}}}]}